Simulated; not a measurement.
{"material": "amorphous Zr₀.₈Mg₀.₂O₁.₈ on GaN", "family": "amorphous insulators on GaN and silicon carbide", "design": {"channel": "GaN", "host": "Zr", "guest": "Mg", "share": 0.2, "nitrogen": 0}, "what": "band alignment of amorphous Zr₀.₈Mg₀.₂O₁.₈ on GaN(0001)", "method": "The line-up is the mean of 10 stacks in r²SCAN, and the insulator's edges are the median of 6 vibrating cells in dielectric-dependent PBE0. All were quenched with the learned potential PET-MAD. The channel's edges are HSE06's, with spin–orbit coupling. The code is our DFT code, but for the channel's lattice and spin–orbit shift and the permittivity, which are VASP's. The interfaces are abrupt, with no interlayer. A stack has a gap if r²SCAN gives it over 0.3 eV at its one k-point. The others are averaged in, and the barriers are unsound if they are the majority. The optical permittivity is from r²SCAN in VASP.", "check_against_measurements": {"summary": "Barriers for holes were compared with 18 photoemission values from three groups, mostly of simple oxides on GaN. A change of insulator within one group's values was 0.63 eV off, against 1.03 eV for predicting no change, but among the metal oxides alone it was hardly better than predicting no change. Barriers for electrons failed the same check (1.6 eV off, no better than no change), and oxynitrides, the interface's own dipole and the other properties are unchecked.", "properties": {"barrier for holes": {"bar": "missed, with an error in a change of 0.63 eV, where 0.5 was allowed and predicting no change gives 1.03", "least_change_taken_as_resolved": "0.65 eV"}}, "failed": {"barrier for electrons": "an error in a change of 1.63 eV, against a bar of 0.50 and 1.60 for predicting no change"}}, "known_limit": "Against 12 measured cases on GaN and SiC, ten of this method's conduction edges were within about 0.8 eV, as often high as low. MgO's was about 3 eV too low, and that of an oxide of Al and Ti 1.5 eV too high. So a change in the barrier for electrons between insulators was no better than predicting none.", "caveats": ["By our own rule, a cell is partly crystallised if its cations' strongest Bragg peak is over half a perfect crystal's. Glassy ones have 0.15 to 0.4 of it, and some lie between.", "The hybrid's gaps of these glasses can miss those of real films by about 2 eV either way. Silica's is 9.9 eV against a measured 8.9 (Afanas'ev and Stesmans, 2000), and MgO's barriers on GaN are 2.3 eV for holes and 0.1 for electrons, against a measured 1.2 and 2.8 (Supardan and colleagues, 2019)."], "against_photoemission": "This very pair wasn't compared. In the check's ZrO₂ on GaN, the insulator's conduction edge over the channel's valence edge is 0.32 eV below one group's measured value, and the barrier for holes is 0.75 eV above one group's measured value. This design may miss by another amount.", "percent_of_stacks_with_a_gap": 100.0, "channel_gap_ev": 3.154, "values": {"electron_barrier_ev": 1.621, "hole_barrier_ev": 1.102, "insulator_gap_ev": 5.876, "density_g_cm3": 4.892, "optical_permittivity": 4.173}, "standard_errors_of_sampling": {"electron_barrier_ev": 0.103, "hole_barrier_ev": 0.094, "insulator_gap_ev": 0.097, "density_g_cm3": 0.046, "optical_permittivity": 0.053}, "partly_crystallised_but_counted_with_the_rest": {"stacks": "0 of 10", "cells_of_the_glass": "0 of 6"}, "definitions": "The barrier for holes is the channel's valence edge less the insulator's, and that for electrons is the insulator's conduction edge less the channel's. By our own rule, the glass's valence edge passes over one filled level for every 20 anions, which in oxides usually puts it 0.2 to 0.7 eV under the highest, and with nitrogen can put it further. Its conduction edge passes over up to as many empty levels that are spread over fewer than ten atoms.", "run_times": ["r²SCAN and HSE06 on the channel's crystal in our DFT code (4 atoms): 11 s on 16 vCPUs (Intel Xeon).", "melt, quench and vibrations of the glass with PET-MAD, 6 runs (98 atoms): 1,348 to 2,539 s each on 4 vCPUs (AMD EPYC).", "r²SCAN relaxation of the glass in our DFT code, 6 runs (98 atoms): 128 to 372 s each on 16 vCPUs (AMD EPYC, Intel Xeon).", "levels of the glass in our DFT code, once with HSE06 and twice with dielectric-dependent PBE0, 6 runs (98 atoms): 221 to 658 s each on 16 vCPUs (AMD EPYC, Intel Xeon).", "melt and quench of the insulator on the channel with PET-MAD, 10 runs (289 atoms): 617 to 16,300 s each on 16 vCPUs (AMD EPYC, Intel Xeon).", "r²SCAN relaxation of the stack in our DFT code, 10 runs (379 atoms): 373 to 605 s each on 16 vCPUs (AMD EPYC, Intel Xeon)."]}